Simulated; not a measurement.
{"formula": "ZrCo", "space_group": "Pm-3m", "property": "relaxed structure and ground state", "method": {"name": "r²SCAN", "program": "dft", "in_general": "The crystal is relaxed with density functional theory in a plane-wave PAW code, using r²SCAN, a meta-GGA functional, with spin. DFT starts from a learned potential's guess (PET-MAD or PET-OMat) where that lies near the starting structure, and from the starting structure too where the guess goes far. A few collinear magnetic orders are tried wherever a moment survives, and the relaxation keeps the starting symmetry unless such an order lowers it. All this is at 0 K, for perfectly ordered crystals, without zero-point energy, spin–orbit coupling, a Hubbard U or long-range dispersion forces.", "caveats": ["In our tests r²SCAN made most magnetic metals' net moments too large, a few by over half. A weak moment can be several times too large, and even a large one may not be real.", "r²SCAN puts the magnetic metals Cr, Fe and Co too low in energy beside many of their compounds, so one that has been made can seem unstable, most of all where that element is among its competing phases. In our tests, the formation energies of CoSb, Co₂P, Zr₂Co, HfCo₂, FeGe, FeSi and Cr₃Si lay about 0.1 to 0.2 eV per atom above measured ones, but those of Pt's alloys with Cr or Fe (CrPt₃, FePt, FePt₃ and Fe₃Pt) lay about as far below."]}, "notes": ["r²SCAN puts the magnetic metals Cr, Fe and Co too low in energy beside many of their compounds, so one that has been made can seem unstable, most of all where that element is among its competing phases. In our tests, the formation energies of CoSb, Co₂P, Zr₂Co, HfCo₂, FeGe, FeSi and Cr₃Si lay about 0.1 to 0.2 eV per atom above measured ones, but those of Pt's alloys with Cr or Fe (CrPt₃, FePt, FePt₃ and Fe₃Pt) lay about as far below.", "In our tests r²SCAN made most magnetic metals' net moments too large, a few by over half. A weak moment can be several times too large, and even a large one may not be real."], "structure": {"cell": {"a": 3.209}, "sites": [["Zr", "1a", 0, 0, 0], ["Co", "1b", 0.5, 0.5, 0.5]], "relaxed_in": "r²SCAN", "starting_structure": "a measured one from the Crystallography Open Database", "before_relaxation": {"space_group": "Pm-3m", "cell": {"a": 3.194}, "sites": [["Zr", "1a", 0, 0, 0], ["Co", "1b", 0.5, 0.5, 0.5]]}}, "values": {"volume_Å3_per_atom": 16.53, "density_g_per_cm3": 7.54, "formation_energy_eV_per_atom": -0.318, "cohesive_energy_eV_per_atom": 5.53, "band_gap_eV": 0.0, "magnetic_order": "ferromagnetic", "net_spin_moment_μB_per_formula_unit": 0.99, "largest_atomic_spin_moment_μB": 1.5}, "measured": ["Measured at an unlisted temperature: a = 3.194 Å (Vestnik Moskovskogo Universiteta, Khimiya 23, 35, 1968; COD 1524036). The relaxed volume is 1.4% larger."], "notes_on_the_results": {"notes": ["Relaxed ZrCo: space group Pm-3m, 2 atoms in the primitive cell, 16.53 Å³ per atom, 7.54 g/cm³", "Neighbours: Zr has 8 Co at 2.78 Å and 6 Zr at 3.21 Å. Co has 8 Zr at 2.78 Å and 6 Co at 3.21 Å.", "Formation energy: −0.318 eV per atom, from ω-Zr (space group P6/mmm, lower in r²SCAN than its usual form) and ferromagnetic fcc Co (space group Fm-3m, lower in r²SCAN than its usual form).", "Cohesive energy: 5.53 eV per atom, from free atoms. The elements' own are Zr 5.69, Co 4.73. The calculated values leave out spin–orbit coupling.", "Magnetism: ferromagnetic, with a net moment of 0.99 μB per formula unit (μ₀M = 0.347 T). The moments within atomic spheres, whose radii are about 0.4 of each atom's shortest bond and so grow with it, are Zr −0.22, Co 1.50 μB.", "This is the lowest state found from six collinear starts. On the structure relaxed from parallel spins, rougher runs with fewer k-points give the states these energies in meV per Co, by the share of Co–Co pairs that are opposed: parallel, 0; 1/6 at 3.21 Å, +21; 1/3 at 3.21 Å, +73; 2/3 at 3.21 Å, +107; all at 3.21 Å, +132. With each relaxed and with the full k-points, the best other state lies 16.9 meV per Co higher. The best other state turns over less often than the simplest orders do, as with two layers up and two down, or unevenly, as with one spin in four. The lowest of those simplest orders lies at +74 meV per Co with the full k-points. The list leaves out the state without moments, which lies at +414.", "Band gap (r²SCAN): none, so it is a metal. The density of states at the Fermi level, averaged over about 0.1 eV, is 0.52 per eV per atom. Its spin polarisation is 56%, in favour of the majority spin."]}, "run_times": {"this_calculation": ["The learned potential PET-OMat, first guess at the structure, which DFT may not use (2 atoms): 5 s on 4 vCPUs (AMD EPYC).", "r²SCAN single point, 8 runs: from 2 s (2 atoms, 1,458 k-points, light settings) to 21 s (8 atoms, 512 k-points, spin-polarised, light settings) on 4 vCPUs (AMD EPYC), summing to 64 s.", "r²SCAN single point (8 atoms, 1,728 k-points, spin-polarised): 26 s on 16 vCPUs (Intel Xeon).", "r²SCAN relaxation, 2 runs (2 atoms, spin-polarised): 23 s (2,916 k-points, 5 steps) and 34 s (6,912 k-points, 4 steps) on 4 vCPUs (AMD EPYC).", "r²SCAN relaxation, 2 runs (spin-polarised): 45 s (8 atoms, 256 k-points, 7 steps) and 84 s (4 atoms, 3,150 k-points, 5 steps) on 16 vCPUs.", "r²SCAN single point with band energies (2 atoms, 6,912 k-points, bands at 231 k-points, spin-polarised): 18 s on 4 vCPUs (AMD EPYC).", "Together these used 51 vCPU-minutes."]}}